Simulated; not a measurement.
{"formula": "CaH2P2O7", "space_group": "C2/c", "property": "Bader charges", "method": {"name": "r²SCAN, with Bader's analysis of the density", "program": "our DFT code", "known_error": "In our tests on over 100 crystals, our DFT code's and VASP's mean charges of an element differed by 0.01 e in the median, and by about 0.3 e at most, in perchlorates, where our DFT code's match a calculation with all the electrons."}, "notes": ["Sites are numbered by element in the order of the structure's list, and are given only where an element's atoms differ by 0.05 e or more.", "A Bader charge is not an oxidation state: in a salt it's usually smaller, and in an alloy it also counts how the atoms share the space.", "Our own script averages the atoms' charges, and gives any maximum of the density on a bond between two like atoms of a non-metal or metalloid to those atoms.", "The remaining notes are on the crystal's structure and ground state.", "The gap in r²SCAN is typically 20 to 30% too narrow, by our tests."], "structure": {"cell": {"a": 7.355, "b": 8.094, "c": 9.81, "beta": 100.97}, "sites": [["Ca", "4a", 0, 0, 0], ["H", "8f", 0.2138, 0.293, 0.1509], ["P", "8f", 0.1643, 0.3849, 0.6907], ["O", "4e", 0, 0.5252, 0.25], ["O", "8f", 0.0918, 0.24, 0.6049], ["O", "8f", 0.1949, 0.1728, 0.174], ["O", "8f", 0.2433, 0.0206, 0.8755]], "relaxed_in": "r²SCAN", "starting_structure": "a calculated one from the Materials Project"}, "values": {"mean_charges_e": {"Ca": 1.69, "H": 0.67, "P": 3.88, "O": -1.54}, "charges_of_unlike_sites_e": {"O1": -1.6, "O2": -1.56, "O3": -1.48, "O4": -1.55}, "mean_basin_volumes_Å3": {"Ca": 12.2, "H": 1.3, "P": 2.9, "O": 17.5}}, "ground_state": {"method": "r²SCAN", "program": "our DFT code", "energy_above_hull_meV_per_atom": 0, "magnetic_order": "none"}, "run_times": {"this_property": ["Our DFT code, r²SCAN single point with Bader charges (24 atoms, 120 k-points): 14 s on 16 vCPUs (AMD EPYC)."]}}